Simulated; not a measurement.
{"formula": "Nb12VAl3", "space_group": "Pmmm", "property": "Bader charges", "method": {"name": "r²SCAN, with Bader's analysis of the density", "program": "our DFT code", "known_error": "In our tests on over 100 crystals, our DFT code's and VASP's mean charges of an element differed by 0.01 e in the median, and by about 0.3 e at most, in perchlorates, where our DFT code's match a calculation with all the electrons."}, "notes": ["Sites are numbered by element in the order of the structure's list, and are given only where an element's atoms differ by 0.05 e or more.", "A Bader charge is not an oxidation state: in a salt it's usually smaller, and in an alloy it also counts how the atoms share the space.", "Our own script averages the atoms' charges, and gives any maximum of the density on a bond between two like atoms of a non-metal or metalloid to those atoms.", "Electrons between the atoms, as in an electride, count as an atom's unless the density has a maximum there.", "The remaining notes are on the crystal's structure and ground state.", "r²SCAN can give a metal moments that are too large, or that the real one lacks, and can choose the wrong order."], "caution": "The crystal's structure or ground state is in some doubt; see the notes after the results.", "values": {"mean_charges_e": {"Nb": 0.07, "V": 0.1, "Al": -0.3}, "charges_of_unlike_sites_e": {"Al1": -0.19, "Al2": -0.36}, "mean_basin_volumes_Å3": {"Nb": 18.0, "V": 14.2, "Al": 15.8}}, "structure": {"cell": {"a": 5.168, "b": 5.206, "c": 10.323}, "sites": [["Nb", "2i", 0.2546, 0, 0], ["Nb", "2j", 0.2557, 0, 0.5], ["Nb", "2r", 0, 0.5, 0.123], ["Nb", "2r", 0, 0.5, 0.3749], ["Nb", "4v", 0.5, 0.2549, 0.2481], ["V", "1f", 0.5, 0.5, 0], ["Al", "1h", 0.5, 0.5, 0.5], ["Al", "2q", 0, 0, 0.2507]], "relaxed_in": "r²SCAN", "starting_structure": "a calculated one from the Alexandria database"}, "ground_state": {"method": "r²SCAN", "program": "our DFT code", "energy_above_hull_meV_per_atom": 22, "magnetic_order": "ferromagnetic", "kind_of_order_is_decided_in_this_method": false}, "notes_on_the_results": {"notes": ["The remaining notes are on the crystal's structure and ground state.", "The magnetic order is undecided, since the lowest states are too close to rank with confidence."]}, "run_times": {"this_property": ["Our DFT code, r²SCAN single point with Bader charges (16 atoms, 320 k-points, spin-polarised): 84 s on 16 vCPUs (AMD EPYC)."]}}